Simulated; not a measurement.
{"formula": "CaHAsO4·H2O", "space_group": "Pbcn", "property": "point defect", "of": {"defect": "Li on Ca's site"}, "method": {"name": "r²SCAN+rVV10 supercell at one k-point, searched from several starting structures in PBEsol, corrected for its size, and set against HSE06's band edges", "program": "VASP 6.6.1, with our DFT code for the band edges and the permittivity, and pydefect 0.10.1 for the correction", "known_error": "Twenty-four acceptors' levels were 0.26 eV from measured ones on average, and mostly too deep; formation energies were 0.5 eV off for Schottky and Frenkel pairs, nearly all in halides, and a like calculation of neutral oxygen vacancies was 0.8 eV off."}, "notes": ["Charges from +3 to −1 were calculated, in a supercell of 160 atoms whose images lie 10.5 Å apart. There, at one mean-value k-point, away from Γ, VASP relaxed 15 defect structures with PBEsol, and then, with r²SCAN+rVV10, the best at each charge that the defect held. A relaxation stops, often at its first step in the second functional, once it is predicted to gain under 4 meV more in the first or 8 meV in the second, and that gain is counted. One that runs out of steps may have up to 50 meV left. The size correction (after Kumagai and Oba) uses a static permittivity of 6.5 to 8.1 by axis.", "This Li has no valence electron left to give once the defect's charge is −1, so at +1 the further holes are on the host's atoms. Only the nearest neighbours are listed, so longer bonds may be left out.", "The remaining notes are on the crystal's structure and ground state.", "The gap in r²SCAN+rVV10 is typically 20 to 30% too narrow, by our tests."], "caution": "Some of these results are doubtful; see the notes after them.", "structure": {"cell": {"a": 6.877, "b": 7.885, "c": 15.766}, "sites": [["Ca", "8d", 0.1238, 0.1844, 0.0459], ["H", "8d", 0.0841, 0.1254, 0.6498], ["H", "8d", 0.172, 0.0126, 0.2137], ["H", "8d", 0.1857, 0.236, 0.3118], ["As", "8d", 0.1258, 0.4393, 0.8875], ["O", "8d", 0.0438, 0.303, 0.577], ["O", "8d", 0.0448, 0.3677, 0.364], ["O", "8d", 0.1074, 0.0051, 0.6595], ["O", "8d", 0.2037, 0.0626, 0.465], ["O", "8d", 0.2181, 0.3533, 0.7943]], "relaxed_in": "r²SCAN+rVV10", "starting_structure": "a measured one from the Crystallography Open Database"}, "values": {"stable_charges": null, "transition_levels": null, "formation_energy_with_fermi_level_at_valence_band_top_eV": null, "formation_energy_with_fermi_level_in_mid_gap_eV": null}, "ground_state": {"method": "r²SCAN+rVV10", "program": "our DFT code", "energy_above_hull_meV_per_atom": 5, "magnetic_order": "none"}, "notes_on_the_results": {"notes": ["The band edges are HSE06's, by our DFT code, 6.3 eV apart. Aligned by the mean electrostatic potential, HSE06's valence-band top lies 0.81 eV below r²SCAN+rVV10's, and its conduction-band bottom 0.51 eV above r²SCAN+rVV10's, whose gap is 4.95 eV with the supercell's settings. Unless it is said below, a deep level stays put while those edges move, so its depth changes by that edge's shift.", "The defect's levels aren't settled, since the perfect crystal itself may gain by the distortion that the defect sets off.", "What follows is what came out all the same, and none of it is settled. As the Fermi level rises through the gap, the defect's charge goes from +1 to −1. (+1/−1) lies 1.77 eV above the valence-band top and 4.50 eV below the conduction-band bottom. It takes more than one electron at once (negative U), and there the charge 0 lies 0.66 eV higher.", "At a charge of −1, it has 4 O at 1.94 to 2.64 Å, where Ca had 7 O at 2.34 to 2.65 Å (of which 3 O are now 2.54 to 3.10 Å away), and lies 0.4 Å off the site. At a charge of +1, it has 5 O at 1.99 to 2.58 Å, where Ca had 7 O at 2.34 to 2.65 Å (of which 2 O are now 2.93 to 2.98 Å away), and lies 0.5 Å off the site, and one H atom has moved 1.4 Å away from the defect's site, and two O have formed a bond of 1.47 Å.", "Formation energy, not settled: 1.05 eV with the Fermi level in mid-gap (0.65 eV at the valence-band top and −2.08 eV at the conduction-band bottom), under the conditions of growth that favour the defect most, with chemical potentials, counted from the elements at 0 K, of −3.38 eV for Li and −6.60 eV for Ca, in equilibrium with O₂ gas at 1000 K and 1 bar, solid H₂O from the Materials Project, solid CaAs₂O₆ from the Materials Project, solid Ca₅(AsO₄)₃(OH) from the Materials Project and solid Li₃AsO₄ from the Materials Project. Where the energy is below zero, the defect would form until it had moved the Fermi level. These energies put the crystal 5 meV per atom above its competing phases of other formulas, which is within the functional's error, so it is taken as level with them, which narrows the chemical potentials' range or fixes them."]}, "run_times": {"this_property": ["Our DFT code, r²SCAN single point, 2 runs (80 atoms): 17 s (12 k-points) and 28 s (48 k-points) on 16 vCPUs (AMD EPYC).", "Our DFT code, r²SCAN single point with band energies, 3 runs (80 atoms): from 13 s (30 k-points, bands at 4 k-points) to 34 s (12 k-points, bands at 22 k-points) on 16 vCPUs (AMD EPYC), summing to 66 s.", "Our DFT code, HSE06 single point with band energies (80 atoms, 8 k-points, bands at 1 k-point): 3.0 min on 32 vCPUs (AMD EPYC).", "Our DFT code, r²SCAN DFPT Γ-point phonons, permittivity and Born charges with their ground state (80 atoms, 12 k-points, further k-points of its own for the field's response): 3.4 min on 16 vCPUs (AMD EPYC).", "pydefect, finite-size charge corrections, 17 runs: 2 to 4 s each on 4 vCPUs, summing to 47 s.", "Its runs, timed or not, include those on the perfect crystal, and any on an element, but not those behind its hull of competing phases."]}}